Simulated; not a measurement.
{"formula": "VRh3", "space_group": "Pm-3m", "property": "core-level shift in X-ray photoemission", "of": {"line": "Rh 3d", "reference": "rhodium, in space group 225"}, "method": {"name": "r²SCAN without spin–orbit coupling, with a core electron lifted to the Fermi level on one atom in a supercell of 64 atoms, and the valence electrons relaxed (ΔSCF). Our own script subtracts the reference crystal's result", "program": "VASP 6.6.1", "known_error": "In our tests on 43 lines of metals it missed the measured shifts by 0.3 eV on average, and Pd's and Pt's in intermetallics were about 0.6 too high."}, "notes": ["A positive shift is a higher binding energy than the reference's. The initial-state part is from the level's depth in the ground state, and the screening part is positive where the hole is screened less well than in the reference. Satellites, vibrations and surfaces are left out.", "The level's depth is from the crystal's own cell, and the screening part from two runs of the supercell with the same settings, with the hole and without. There the hole's atom is a species of its own, and the others may have softer PAW files.", "The reference was calculated at its measured structure.", "The remaining notes are on the crystal's structure and ground state.", "A real form can lie above another if it is made at high pressure or temperature. DFT can also misrank two forms, as r²SCAN puts rutile above anatase, and hcp Co above bcc."], "caution": "The crystal's structure or ground state is in some doubt; see the notes after the results.", "values": {"binding_energy_from_the_fermi_level_eV": 307.26, "binding_energy_shift_eV": 0.06, "initial_state_part_eV": -0.06, "screening_part_eV": 0.12, "counted_from": "the Fermi level", "reference_counted_from": "the Fermi level"}, "structure": {"cell": {"a": 3.774}, "sites": [["V", "1a", 0, 0, 0], ["Rh", "3c", 0, 0.5, 0.5]], "relaxed_in": "r²SCAN", "starting_structure": "a measured one from the Crystallography Open Database"}, "ground_state": {"method": "r²SCAN", "program": "our DFT code", "energy_above_hull_meV_per_atom": 9, "magnetic_order": "none"}, "notes_on_the_results": {"notes": ["The remaining notes are on the crystal's structure and ground state.", "The crystal lies 9 meV per atom above another structure of this formula, one from the Materials Project in space group P6_3/mmc."]}, "run_times": {"this_property": ["VASP, r²SCAN ground state with its core levels, 2 runs: 19 s (1 atom, 25×25×25 k-mesh) and 68 s (4 atoms, 4,000 k-points) on 16 vCPUs (AMD EPYC).", "VASP, r²SCAN ΔSCF core-level binding energy from a ground state and a core-hole run, 2 runs: 7.0 min (27 atoms, 4×4×4 k-mesh) and 25 min (64 atoms, 3×3×3 k-mesh) on 16 vCPUs (AMD EPYC).", "Together these used 9.0 vCPU-hours.", "Its runs, timed or not, include those on its reference."]}}